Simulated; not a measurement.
{"formula": "LaMg3Pd2", "space_group": "P6/mmm", "property": "Bader charges", "method": {"name": "r²SCAN, with Bader's analysis of the density", "program": "our DFT code", "known_error": "In our tests on over 100 crystals, our DFT code's and VASP's mean charges of an element differed by 0.01 e in the median, and by about 0.3 e at most, in perchlorates, where our DFT code's match a calculation with all the electrons."}, "notes": ["Sites are numbered by element in the order of the structure's list, and are given only where an element's atoms differ by 0.05 e or more.", "A Bader charge is not an oxidation state: in a salt it's usually smaller, and in an alloy it also counts how the atoms share the space.", "Our own script averages the atoms' charges, and gives any maximum of the density on a bond between two like atoms of a non-metal or metalloid to those atoms.", "Electrons between the atoms, as in an electride, count as an atom's unless the density has a maximum there."], "values": {"mean_charges_e": {"La": 1.38, "Mg": 1.31, "Pd": -2.65}, "charges_of_unlike_sites_e": {"Mg1": 1.35, "Mg2": 1.29}, "mean_basin_volumes_Å3": {"La": 25.7, "Mg": 8.7, "Pd": 38.1}}, "structure": {"cell": {"a": 9.972, "c": 4.455}, "sites": [["La", "1a", 0, 0, 0], ["La", "2d", "1/3", "2/3", 0.5], ["Mg", "3f", 0.5, 0, 0], ["Mg", "6k", 0.2986, 0, 0.5], ["Pd", "6l", 0.1831, 0.3662, 0]], "relaxed_in": "r²SCAN", "starting_structure": "a calculated one from the Alexandria database"}, "ground_state": {"method": "r²SCAN", "program": "our DFT code", "energy_above_hull_meV_per_atom": 20, "magnetic_order": "none"}, "run_times": {"this_property": ["Our DFT code, r²SCAN single point with Bader charges (18 atoms, 275 k-points): 60 s on 4 vCPUs (Intel Xeon)."]}}